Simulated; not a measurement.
{"formula": "LaZn2AlGe", "space_group": "P4/nmm", "property": "surface energy and work function", "of": {"face": "(0 0 1)", "terminations": ["half a plane of La, with Zn at 1.28 Å beneath it as cut", "half a plane of La, with Ge at 1.20 Å beneath it as cut"]}, "method": {"name": "r²SCAN on a slab", "program": "dft", "known_error": "In our r²SCAN tests, work functions were 0.2 eV too low on average and up to 0.7 (37 faces of 16 crystals), and five elements' mean surface energies within 21% of measurement; compounds' are untested."}, "notes": ["The surface stress is rough: in our test on one face of a metal, it went from 0.8 to 1.9 N/m with the mesh and the thickness.", "The cut leaves half of one plane on each side, and a face that ends in a whole plane can have very different values.", "The cut breaks 21.9 La–Zn (3.28 to 3.40 Å), 10.9 La–Al (3.45 Å), 10.9 La–Ge (3.25 Å) and 5.5 Zn–Ge (2.48 Å) bonds per nm², for the two new faces together.", "The slab's two sides differ, so its energy and stress are their means, and any pair of numbers is in the order of the terminations.", "The slab is bare and stoichiometric. A learned potential (PET-OMat) chose its cut and starting positions, from which r²SCAN relaxed it, with its middle held. A reconstruction may have been missed, and no other thickness was tried."], "values": {"mean_surface_energy_J_per_m2": 1.3, "work_function_eV": [2.54, 2.73], "mean_tensile_surface_stress_averaged_over_directions_N_per_m": 0.9, "outer_atoms_move_out_from_slab_middle_A": [{"La": -0.23}, {"La": -0.43}]}, "structure": {"origin_choice": 2, "cell": {"a": 4.278, "c": 10.698}, "sites": [["La", "2c", 0.25, 0.25, 0.2474], ["Zn", "2a", 0.75, 0.25, 0], ["Zn", "2c", 0.25, 0.25, 0.6331], ["Al", "2b", 0.75, 0.25, 0.5], ["Ge", "2c", 0.25, 0.25, 0.8649]], "relaxed_in": "r²SCAN", "starting_structure": "a guess, made by putting other elements into another crystal's structure, and relaxing or resizing it with learned potentials", "slab": {"atoms": 20, "thickness_A": 10.7, "surface_cell": {"a": 4.28, "b": 8.56, "gamma": 90.0}}}, "ground_state": {"method": "r²SCAN", "program": "dft", "energy_above_hull_meV_per_atom": 0, "magnetic_order": "none"}, "notes_on_the_results": {"notes": ["Another cut of this face gives 1.36 J/m², as the mean of its two sides.", "Another cut of this face gives 1.26 J/m², as the mean of its two sides.", "Another cut of this face gives 1.24 J/m²."]}, "run_times": {"this_property": ["The learned potential PET-OMat, first guess at the structure, which DFT may not use (10 atoms): 11 s on 4 vCPUs (Intel Xeon).", "The learned potential PET-OMat, screening and relaxations of candidate slabs, 3 runs (at most 112 atoms): from 27 s (1 face) to 3.8 min (13 faces) on 16 vCPUs (Intel Xeon), summing to 4.7 min.", "r²SCAN relaxation in a fixed cell, 6 runs (cell with vacuum): from 10 s (10 atoms, 81 k-points, 4 steps) to 46 s (20 atoms, 45 k-points, 6 steps) on 16 vCPUs, summing to 2.8 min.", "r²SCAN single point, 10 runs: from 12 s (10 atoms, 1,183 k-points) to 63 s (40 atoms, 45 k-points, cell with vacuum) on 16 vCPUs, summing to 4.5 min.", "r²SCAN single point (10 atoms, 169 k-points, cell with vacuum): 30 s on 4 vCPUs (AMD EPYC).", "Together these used 3.3 vCPU-hours.", "These runs were for 6 cuts of its faces together."]}}